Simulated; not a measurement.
{"formula": "MgAu8Al2", "space_group": "P-1", "property": "band gap", "method": {"name": "HSE06, without phonons or spin–orbit coupling", "program": "dft", "known_error": "In our tests HSE06 closed several narrow gaps, of up to 0.3 eV, and an optical one of 0.75 eV. A zero can also be false where the real crystal has a lower symmetry."}, "values": {"band_gap_eV": 0.0, "band_gap_with_spin_orbit_eV": null}, "structure": {"cell": {"a": 4.857, "b": 6.026, "c": 7.439, "alpha": 108.55, "beta": 105.72, "gamma": 99}, "sites": [["Mg", "1a", 0, 0, 0], ["Au", "2i", 0.184, 0.9653, 0.3805], ["Au", "2i", 0.2157, 0.452, 0.3424], ["Au", "2i", 0.299, 0.6464, 0.0444], ["Au", "2i", 0.3687, 0.8559, 0.7594], ["Al", "2i", 0.2641, 0.3761, 0.6823]], "relaxed_in": "r²SCAN", "starting_structure": "a calculated one from the Alexandria database"}, "ground_state": {"method": "r²SCAN", "program": "dft", "energy_above_hull_meV_per_atom": 12, "band_gap_eV": 0.0, "band_gap_with_spin_orbit_eV": 0.0, "magnetic_order": "none"}, "notes_on_the_results": {"notes": ["HSE06 with spin–orbit coupling wasn't run, since so plain a metal would have no gap with it either."]}, "run_times": {"this_property": ["HSE06 single point with band energies (11 atoms, 84 k-points, bands at 14 k-points): 56 s on 16 vCPUs (Intel Xeon)."]}}